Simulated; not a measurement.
{"formula": "HfVAu4", "space_group": "P4/mmm", "property": "orbital make-up of the electronic states", "method": {"name": "r²SCAN, with Löwdin's projections of the states", "program": "our DFT code", "known_error": "In our tests on 61 crystals, our DFT code and VASP agreed within 0.05 eV on a centre and 1 point on a share nine times in ten, but another choice of orbitals often changes a share by 10 to 60% of itself, and typically moves a centre by 0.1 eV, or by 0.3 for an early metal's d and 0.7 for a metal's p."}, "notes": ["Our DFT code projects the states on free atoms' orbitals, made orthogonal by Löwdin's method, and our own script averages over energy, so counts and shares are approximate.", "A shell's centre is the mean energy of the middle 80% of its filled states, over all its element's atoms, and its marks are the means around their 10% and 90% points. Its count includes its share of the bonds, so a formally empty shell has one too.", "Energies are from the Fermi level, and states are counted down to −12 eV, or −17 for Hf 5d and V 3d. A shell may have gaps between its marks, so its centre is a mean and needn't be a level. Weight in a distant band can pull a mark far out, and the centre too.", "Densities of states are of both spins, and are converged to about 5%, except beside narrow peaks and in dips. Those at the Fermi level are averaged over about 0.1 eV, so beside a steep edge they take in its tail.", "The rest of the states lies in shells that aren't named, such as most elements' outer s, or in no orbital, as between the atoms. Most metals' empty p shells aren't projected on, so their neighbours' counts and shares take in part of that weight.", "These states are calculated without spin–orbit coupling, which would split Au 5d and Hf 5d.", "The remaining notes are on the crystal's structure and ground state.", "r²SCAN can give a metal moments that are too large, or that the real one lacks, and can choose the wrong order."], "caution": "The crystal's structure or ground state is in some doubt; see the notes after the results.", "values": {"filled_shells": {"Hf 5d": {"electrons_per_atom": 3.2, "centre_eV": -3.61, "lower_mark_eV": -7.2, "upper_mark_eV": -0.6}, "V 3d": {"electrons_per_atom": 3.8, "centre_eV": -1.66, "lower_mark_eV": -5.2, "upper_mark_eV": -0.5}, "Au 5d": {"electrons_per_atom": 9.6, "centre_eV": -5.4, "lower_mark_eV": -7.0, "upper_mark_eV": -3.7}}, "states_at_the_fermi_level_per_eV_per_atom": 0.37, "mean_states_per_eV_per_atom_in_ranges_from_the_fermi_level": {"−1.5 to 0 eV": 0.5, "−0.3 to 0 eV": 0.31, "0 to 0.3 eV": 0.56, "0 to 1.5 eV": 0.68}, "shares_at_the_fermi_level_percent": {"V 3d": 33, "Hf 5d": 32, "Au 5d": 13, "the rest": 22}, "states_at_the_fermi_level_per_eV_per_atom_of_its_element": {"Hf 5d": 0.72, "V 3d": 0.73, "Au 5d": 0.07}}, "structure": {"cell": {"a": 3.503, "c": 8.607}, "sites": [["Hf", "1a", 0, 0, 0], ["V", "1d", 0.5, 0.5, 0.5], ["Au", "2g", 0, 0, 0.3389], ["Au", "2h", 0.5, 0.5, 0.1696]], "relaxed_in": "r²SCAN", "starting_structure": "a calculated one from the Open Quantum Materials Database"}, "ground_state": {"method": "r²SCAN", "program": "our DFT code", "energy_above_hull_meV_per_atom": 8, "magnetic_order": "antiferromagnetic"}, "notes_on_the_results": {"notes": ["Within 1.5 eV of the Fermi level the density of states, per eV and atom and averaged over about 0.1 eV, is highest (0.86) at +0.70 eV. Within 1.5 eV of the Fermi level it is lowest (0.30) at −0.15 eV.", "The remaining notes are on the crystal's structure and ground state.", "In its magnetic order, a distortion strains the crystal by up to 0.9%, which is averaged out in the structure that is given."]}, "run_times": {"this_property": ["Our DFT code, r²SCAN single point with density of states (12 atoms, 360 k-points, 1,900-point k-mesh for the density of states, spin-polarised): 60 s on 16 vCPUs (AMD EPYC)."]}}